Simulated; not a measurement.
{"material": "amorphous Ta₅₀Ti₃₀La₂₀ oxide", "nominal_atomic_percent": {"La": 6.35, "O": 68.25, "Ta": 15.87, "Ti": 9.52}, "how_its_cells_were_made": "The learned potential PET-MAD-S 1.6 cooled 6 melts of about 99 atoms (starting temperature 3900 to 4300 K) at 86 to 95 K/ps, with its pressure corrected to DFT's, to 45% of their starting temperature, and then to 300 K in a few ps. VASP, in r²SCAN+rVV10 without spin, then relaxed each glass's atoms and volume at 0 K. Springs kept the hot anions from pairing. So fast a quench leaves more disorder than a real glass has, and the composition may really crystallise or unmix.", "cell": "Number 4 of 6. One cell's values scatter about the glass's.", "atoms_in_the_cell": {"La": 6, "O": 69, "Ta": 16, "Ti": 10}, "structure": {"method": "A learned potential's quench, last relaxed in r²SCAN+rVV10 by our DFT code.", "cubic_cell_side_angstrom": 10.867, "positions_angstrom": {"La": [[1.97, 7.38, 4.68], [5.93, 7.19, 10.02], [6.89, 0.19, 5.26], [2.32, 7.2, 0.59], [9.01, 8.73, 2.22], [9.27, 2.12, 2.52]], "O": [[3.87, 1.08, 10.18], [9.27, 1.5, 5.9], [0.38, 8.16, 6.43], [4.49, 1.83, 5.14], [8.83, 2.16, 0.21], [0.51, 9.29, 3.65], [4.95, 9.99, 4.04], [7.41, 3.65, 1.85], [10.57, 2.83, 7.37], [7.67, 0.3, 1.94], [4.8, 0.11, 1.36], [5.39, 2.99, 0.61], [1.92, 8.0, 8.89], [8.88, 9.77, 6.81], [3.54, 2.85, 2.85], [4.12, 4.09, 6.55], [9.48, 4.98, 1.28], [3.65, 10.03, 8.91], [4.97, 10.85, 6.93], [5.2, 6.82, 5.15], [2.58, 9.51, 1.95], [7.2, 0.52, 7.81], [7.18, 2.01, 3.85], [7.62, 7.97, 8.22], [5.72, 6.04, 1.87], [10.21, 4.22, 9.68], [2.89, 6.7, 6.87], [0.25, 6.1, 3.81], [3.79, 7.53, 2.87], [0.43, 3.01, 1.63], [9.38, 7.83, 4.72], [8.24, 7.05, 0.42], [2.57, 0.28, 4.09], [5.05, 7.9, 7.78], [2.26, 1.3, 6.78], [10.37, 5.38, 6.37], [7.71, 5.89, 5.91], [2.7, 3.45, 0.1], [2.28, 0.91, 1.31], [3.78, 6.1, 9.66], [8.15, 6.4, 3.16], [1.33, 10.01, 10.43], [0.56, 1.67, 10.11], [6.35, 8.88, 1.61], [10.79, 7.67, 0.75], [5.08, 2.39, 8.35], [0.27, 1.31, 3.88], [6.25, 9.75, 9.51], [1.72, 3.13, 5.14], [10.15, 9.33, 9.04], [3.18, 5.31, 4.05], [7.09, 2.89, 6.28], [6.92, 8.72, 5.58], [5.51, 4.31, 4.15], [6.51, 1.18, 10.24], [10.33, 6.48, 8.8], [9.43, 0.73, 8.74], [8.51, 10.05, 10.63], [7.1, 4.94, 10.51], [8.94, 4.06, 4.2], [8.91, 10.34, 4.07], [5.67, 5.41, 7.99], [2.98, 9.27, 6.14], [1.8, 4.54, 8.24], [7.62, 3.17, 8.7], [0.46, 10.75, 6.07], [4.08, 8.7, 0.2], [10.52, 10.86, 1.48], [1.0, 5.42, 0.2]], "Ta": [[8.13, 9.8, 8.65], [9.53, 5.87, 4.72], [7.22, 3.0, 10.75], [10.08, 6.1, 10.8], [3.52, 3.47, 4.67], [3.5, 5.35, 7.93], [6.55, 7.26, 6.51], [7.57, 5.53, 1.59], [10.54, 0.1, 10.37], [1.26, 10.86, 2.74], [10.0, 9.51, 5.35], [5.21, 0.48, 8.8], [0.46, 1.73, 5.82], [3.43, 0.32, 5.76], [4.61, 9.28, 2.38], [3.74, 2.28, 1.04]], "Ti": [[6.08, 3.65, 7.62], [8.72, 1.95, 7.61], [3.09, 10.35, 0.01], [10.86, 4.61, 8.0], [0.26, 8.03, 8.21], [0.8, 3.42, 0.05], [6.73, 10.61, 0.65], [3.38, 8.56, 7.76], [4.86, 6.03, 3.59], [7.17, 3.58, 4.54]]}}, "density": {"method": "The volume that VASP's r²SCAN+rVV10 gave after the learned potential's quench.", "known_error": "It was 4% from the measured density (root mean square) in 45 oxide glasses and dense films.", "g_per_cm3": 6.87}, "thermal_conductivity": {"method": "Calculated by the harmonic theory of Allen and Feldman, in r²SCAN+rVV10 without spin, by our plane-wave PAW DFT code. That relaxed the cell's atoms again at its volume, to 0.003 eV/Å, and found its force constants by perturbation theory, at 500 eV and Γ. They were interpolated to 4×4×4 wavevectors, with the long-ranged forces of the Born charges. A mode's diffusivity sums its couplings to the others by the heat flux, and we gave that sum's delta function a Gaussian's standard deviation of 1.1 meV, which is four spacings of the lower half of the modes. The modes have Bose–Einstein statistics, and the structure is frozen at every temperature. Anharmonicity, the long free paths of sound waves, any electrons' heat and a film's interfaces are left out.", "known_error": "It usually reads low, and it failed its check on films. For about 55 bulk oxide glasses at room temperature, it gave a median 0.8 of the measured value, and 0.65 to 1.1 for eight in ten. About a quarter of those were measured as diffusivities, which we multiplied by our own heat capacities. For 19 oxide and nitride films the median was 0.8 too, but that range was 0.5 to 1.6, and it predicted the changes between one laboratory's films no better than assuming none. In–Zn and In–Ga–Zn oxides read 0.45 to 0.75, and no oxide of Hf or Zr could be checked. Other temperatures are nearly unchecked, and the cold values can be much lower still, as Si₃N₄'s was at 100 K.", "cautions": ["Some of these results are doubtful; see the notes after them."], "at_300_k_w_per_m_k": 0.823, "along_x_y_and_z_at_300_k_w_per_m_k": [0.856, 0.801, 0.813], "by_temperature_w_per_m_k": {"100 K": 0.404, "150 K": 0.561, "200 K": 0.678, "250 K": 0.762, "300 K": 0.823, "400 K": 0.902, "500 K": 0.947, "600 K": 0.974}, "notes_on_the_results": {"cautions": ["In this cell, some interpolated modes away from Γ are imaginary, and are left out."]}}, "dielectric_response": {"method": "Perturbation theory in r²SCAN+rVV10 by our DFT code, on a shifted 2×2×2 mesh, with the ions' part from the harmonic modes at Γ. One soft mode can dominate that part in a cell.", "known_error": "These weren't themselves checked against measurements. In 356 oxide cells both constants were a median 2% above those of a method in VASP, whose static constant erred by about 25% against measured oxides. That one was 1.6 to 1.8 times too high for five of nine films with much La or Zr, and only 0.4 to 0.6 of the four highest measured constants, those of Nb₂O₅, SrTa₂O₆, LaLuO₃ and a bismuth borate.", "electronic_dielectric_constant": 4.78, "static_dielectric_constant": 26.2, "mean_born_charges_e": {"La": 4.59, "O": -2.54, "Ta": 6.24, "Ti": 4.75}}, "run_times": ["r²SCAN+rVV10 relaxation, perturbation theory with a field and Allen–Feldman sums in our DFT code (101 atoms): 572 s on 16 vCPUs (AMD EPYC)."]}